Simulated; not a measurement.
{"formula": "Tl2PbZrS4", "space_group": "C2/c", "property": "dielectric response", "method": {"name": "r²SCAN perturbation theory for the field, and r²SCAN+rVV10 finite displacements for the vibrations, at 0 K", "program": "dft", "known_error": "In our tests of r²SCAN on salts of Pb or Bi, without spin–orbit coupling, the static permittivity was typically 17% from the measured one and up to 68% (12 crystals), and no electronic permittivity under 10 was compared with a measurement."}, "notes": ["The indices and the reflectance, at normal incidence, hold well below the gap and above the vibrations, and the polarisability is by Clausius and Mossotti's relation. A single permittivity is a mean over directions, and the single index and the reflectance follow from the mean electronic permittivity. The principal indices are listed lowest first, and the birefringence is their spread.", "Tensors have x along a and y in the plane of a and b, and a Born tensor is that of the atom at its site's listed position, with a row for each direction of the field. An element's sites are numbered in the structure's order.", "The listed frequencies are harmonic, at Γ and transverse, with each degenerate set given once. Stability away from Γ wasn't calculated.", "The remaining notes are on the crystal's structure and ground state.", "Without spin–orbit coupling, the gap in r²SCAN+rVV10 of a compound of Pb, Bi or Po can be far wider than the real one, as it is in PbTe and Bi₂Te₃.", "With spin–orbit coupling a gap in r²SCAN+rVV10 is usually too narrow, so it needn't be nearer the real one than the gap without."], "caution": "Some of these results are doubtful; see the notes after them.", "structure": {"cell": {"a": 15.431, "b": 8.226, "c": 6.776, "beta": 109.09}, "sites": [["Tl", "8f", 0.2492, 0.1257, 0.2324], ["Pb", "4e", 0, 0.8767, 0.25], ["Zr", "4e", 0, 0.3778, 0.25], ["S", "8f", 0.0971, 0.396, 0.0024], ["S", "8f", 0.107, 0.1606, 0.4651]], "relaxed_in": "r²SCAN+rVV10", "starting_structure": "a measured one from the Crystallography Open Database"}, "values": {"static_permittivity": 34.9, "electronic_permittivity": 9.38, "ionic_permittivity": 25.5, "refractive_index": 3.06, "principal_refractive_indices": [3.016, 3.067, 3.106], "birefringence": 0.09, "reflectance_below_the_gap": 0.258, "electronic_polarisability_Å3_per_formula_unit": 35.7, "static_permittivity_tensor": [[38.0, 0, -1.1], [0, 36.5, 0], [-1.1, 0, 30.1]], "electronic_permittivity_tensor": [[9.38, 0, -0.09], [0, 9.65, 0], [-0.09, 0, 9.13]], "born_charges_e": [{"site": "Tl", "mean": 2.28, "tensor": [[3.23, -0.19, 0.47], [-0.21, 1.79, 0.13], [0.41, 0.15, 1.81]]}, {"site": "Pb", "mean": 3.83, "tensor": [[2.74, 0, -0.82], [0, 5.06, 0], [-0.79, 0, 3.68]]}, {"site": "Zr", "mean": 5.16, "tensor": [[3.82, 0, -0.39], [0, 5.6, 0], [-0.28, 0, 6.08]]}, {"site": "S1", "mean": -3.38, "tensor": [[-3.28, 0.17, 0.38], [0.14, -3.37, 0.42], [0.51, 0.59, -3.47]]}, {"site": "S2", "mean": -3.4, "tensor": [[-3.23, 0.35, -0.24], [0.42, -3.75, 0.47], [-0.39, 0.62, -3.22]]}], "infrared_active_frequencies_cm-1": [39, 44, 45, 46, 46, 62, 75, 82, 94, 155, 169, 176, 185, 185, 222, 222, 226, 232, 244, 249, 317], "permittivity_that_each_adds": [0.08, 0.06, 0.01, 0.08, 0.44, 0.03, 7.38, 2.22, 5.58, 2.71, 0.77, 2.01, 0.21, 0.9, 0.7, 0.02, 0.38, 0.26, 0.53, 1.11, 0.0], "other_optical_frequencies_cm-1": [36, 37, 39, 44, 46, 49, 56, 58, 68, 94, 128, 130, 154, 164, 176, 180, 185, 223, 225, 233, 241, 262, 263, 308], "highest_polar_longitudinal_frequency_cm-1": 317}, "ground_state": {"method": "r²SCAN+rVV10", "program": "dft", "energy_above_hull_meV_per_atom": 0, "magnetic_order": "none"}, "notes_on_the_results": {"notes": ["Of the 25.5 that the ions add to the mean permittivity, 7.38 comes from the vibration at 75 cm⁻¹ (kinetic energy 41% Tl, 37% S and 20% Zr), 5.58 from that at 94 cm⁻¹ (40% S, 37% Pb and 19% Zr) and 2.71 from that at 155 cm⁻¹ (80% S and 19% Zr). The lowest vibration that adds 0.1 or more is at 46 cm⁻¹ (81% Tl), and adds 0.44. The polar vibrations' mean frequency, weighted by what each adds and taken over inverse squares, is 94 cm⁻¹.", "The lowest optical vibration's kinetic energy is 76% Tl and 20% Pb, and the highest one's 100% S.", "With so narrow a gap the electronic permittivity can be far off.", "The structure's symmetry forbids piezoelectricity."]}, "run_times": {"this_property": ["r²SCAN+rVV10 finite-difference Γ-point phonons with their ground state (16 atoms, 48 k-points): 74 s on 16 vCPUs (AMD EPYC).", "r²SCAN DFPT permittivity and Born charges with their ground state (16 atoms, 48 k-points, further k-points of its own for the field's response): 53 s on 16 vCPUs (AMD EPYC).", "Together these used 34 vCPU-minutes."]}}